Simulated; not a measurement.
{"formula": "CuC3H6S3I", "space_group": "P-1", "property": "band gap", "method": {"name": "HSE06, without phonons or spin–orbit coupling, but for the values that name the coupling", "program": "dft", "known_error": "In our tests on 80 compounds of Cu or Ag, HSE06 missed the measured gap by 0.35 eV on average, and was usually too narrow."}, "notes": ["The change that spin–orbit coupling makes to the gap is from HSE06 made self-consistent with it.", "Coordinates of k are in the reciprocal axes of the conventional cell.", "The remaining notes are on the crystal's structure and ground state.", "r²SCAN binds monovalent Cu in halides too weakly against divalent Cu and the metal, by 0.3 to 0.5 eV for each Cu atom in our tests against measurement. So it makes the real CuCl, CuBr and CuI unstable, and halides with less Cu too stable."], "structure": {"cell": {"a": 4.09, "b": 9.828, "c": 10.768, "alpha": 79.69, "beta": 77.7, "gamma": 77.94}, "sites": [["Cu", "2i", 0.234, 0.0608, 0.0812], ["C", "2i", 0.1052, 0.3051, 0.2614], ["C", "2i", 0.1448, 0.7538, 0.4768], ["C", "2i", 0.3496, 0.5516, 0.1715], ["H", "2i", 0.084, 0.2674, 0.5471], ["H", "2i", 0.1804, 0.5864, 0.1019], ["H", "2i", 0.2413, 0.836, 0.4046], ["H", "2i", 0.3395, 0.659, 0.4799], ["H", "2i", 0.4065, 0.6429, 0.2018], ["H", "2i", 0.417, 0.514, 0.8697], ["S", "2i", 0.0522, 0.8246, 0.6263], ["S", "2i", 0.1461, 0.4557, 0.3149], ["S", "2i", 0.2104, 0.2803, 0.1077], ["I", "2i", 0.2434, 0.0923, 0.8272]], "relaxed_in": "r²SCAN+rVV10", "starting_structure": "a measured one from the Crystallography Open Database"}, "values": {"band_gap_eV": 2.14, "gap_type": "indirect", "valence_top_at": "Γ", "conduction_bottom_at": "zone-boundary point k = (0.5, 0.5, 0.5)", "least_direct_gap_eV": 2.38, "least_direct_gap_at": "Γ", "band_gap_with_spin_orbit_eV": 2.05, "least_direct_gap_with_spin_orbit_eV": 2.29}, "ground_state": {"method": "r²SCAN+rVV10", "program": "dft", "energy_above_hull_meV_per_atom": 90, "band_gap_eV": 1.32, "band_gap_with_spin_orbit_eV": 1.27, "magnetic_order": "none"}, "notes_on_the_results": {"notes": ["The remaining notes are on the crystal's structure and ground state.", "Its volume ends 6% smaller than in the measured structure from which it began. The calculation leaves out thermal and zero-point expansion."]}, "run_times": {"this_property": ["HSE06 single point (28 atoms, 48 k-points): 34 s on 32 vCPUs (AMD EPYC).", "HSE06 single point with band energies (28 atoms, 12 k-points, bands at 2 k-points): 32 s on 16 vCPUs (AMD EPYC).", "HSE06+SOC single point with band energies (28 atoms, 12 k-points, bands at 2 k-points): 1.8 min on 32 vCPUs (AMD EPYC).", "Together these used 85 vCPU-minutes."]}}